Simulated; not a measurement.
{"formula": "La2ScCrSe6", "space_group": "P2_1/c", "property": "a calculation that gave no result", "of": {"calculation": "magnetocrystalline anisotropy", "settings": {"functional": "r2SCAN", "self-consistent": false}}, "method": {"name": "magnetocrystalline anisotropy, for the crystal as relaxed in r²SCAN", "program": "dft"}, "notes": ["The remaining notes are on the crystal's structure and ground state.", "r²SCAN can choose the wrong magnetic order, or give one to a crystal that really has none."], "caution": "The crystal's structure or ground state is in some doubt; see the notes after the results.", "structure": {"cell": {"a": 6.739, "b": 7.424, "c": 11.892, "beta": 123.77}, "sites": [["La", "4e", 0.2909, 0.101, 0.752], ["Sc", "2a", 0, 0, 0], ["Cr", "2d", 0.5, 0, 0.5], ["Se", "4e", 0.1439, 0.0222, 0.2574], ["Se", "4e", 0.2372, 0.6822, 0.0527], ["Se", "4e", 0.3813, 0.1946, 0.0535]], "relaxed_in": "r²SCAN", "starting_structure": "a calculated one from the Alexandria database"}, "ground_state": {"method": "r²SCAN", "program": "dft", "energy_above_hull_meV_per_atom": 21, "magnetic_order": "ferromagnetic"}, "notes_on_the_results": {"notes": ["The anisotropy is not settled, since second variation comes out unstable, and self-consistent runs alone aren't made for an order of so low a symmetry. The finest k-mesh has 36 points, with a smearing of 0.05 eV. An unstable response may be the method's fault, or the calculated collinear order may be no minimum.", "The remaining notes are on the crystal's structure and ground state.", "Without a U, the gap in r²SCAN of a compound with moments on an open d shell can be several times too narrow."]}, "run_times": {"this_calculation": ["r²SCAN single point with force-theorem magnetic anisotropy, stopped by an error, 3 runs (20 atoms, 36 k-points, spin-polarised): 76 s to 2.5 min each on 16 vCPUs (AMD EPYC), summing to 5.3 min.", "r²SCAN single point (20 atoms, 36 k-points, spin-polarised): 50 s on 16 vCPUs (AMD EPYC).", "pymatgen, Ewald sums of magnetic dipoles: 1 s on 4 vCPUs (AMD EPYC).", "Together these used 98 vCPU-minutes."]}}